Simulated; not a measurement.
{"material": "amorphous SiO₂/largely crystalline HfO₂ with an oxide layer of 75% Lu and 25% W", "family": "dipole layers between amorphous silica and largely crystalline hafnia", "design": {"dopant": "W", "codopant": "Lu", "share": 75}, "added_cations_1e14_per_cm2": {"Lu": 5.44, "W": 1.81}, "method": "Learned potentials made this structure. NEP89 quenched the two films, and PET-MAD relaxed them, and then, with every mass set to 25 u, melted the middle of the stack at 5000 K, held it at 3200 K for 4.5 ps, cooled it to 1400 K in 9 ps and then to 100 K, and relaxed it. r²SCAN at 500 eV (PAW, Γ point, dipole correction) then relaxed it for up to 12 steps, towards 0.12 eV/Å. Atoms tagged 0 stayed where the potentials put them, and those tagged 2 moved as one body. The undoped stacks' and crystalline oxides' values were calculated beforehand in the DFT code, with the same PAW files. A threshold shift is the vacuum step of a blank, which is the same stack with a layer of HfO₂, less this stack's.", "check_against_measurements": "This method missed its check: for six elements, differences between mean shifts were 0.32 V off, where 0.25 was allowed and predicting no change gives 0.44. That supports a large change's direction, and not its size. The other quantities are unchecked. No measured shift was compared for Lu. No measured shift was compared for W.", "limits": "There is no silicon channel, gate metal or fixed charge, and the layer was put at the interface by hand. The potentials have no explicit long-range electrostatics. PET-MAD's energies favour large dipoles more than r²SCAN's do, so it probably exaggerates differences between layers. The slab's free faces can set its gap. The melt's height is fixed by an assumed volume for each oxide, which the added thickness mostly repeats.", "note": "This is one small glass. Its step scatters from glass to glass by 0.6 to 1.2 V, depending on the layer, so only the mean of many is a prediction. A state's shares are as the DFT code divides it among the atoms, and another division would give other shares.", "zero_of_the_shifts": "The blank only adds HfO₂ to HfO₂, which should shift nothing, yet its vacuum step lies 0.26 ± 0.05 V from that of the stack with no layer, for an unknown cause. So the zero of these shifts is unsure by about that much, and those from the blank were mostly more negative than the measured ones. This layer's mean shift is negative from the blank and positive from the stack with no layer, so the calculation doesn't show which way it moves a threshold.", "threshold_shift_of_all_cells_V": {"mean": -0.104, "standard_error": 0.07, "cells": 127, "mean_from_the_stack_with_no_layer": 0.164}, "r2SCAN": {"vacuum_step_hafnia_less_silica_eV": -1.62, "slab_gap_eV": 3.513, "highest_filled_state_shares": {"O": 0.81, "Si": 0.0, "Hf": 0.03, "Lu": 0.15, "W": 0.0}, "lowest_empty_state_shares": {"O": 0.39, "Si": 0.01, "Hf": 0.02, "Lu": 0.01, "W": 0.57}, "threshold_shift_V": -0.379, "largest_force_left_eV_per_angstrom": 0.493, "dopants": {"Lu": {"effective_coordination_number": 5.67, "oxygen_bond_angstrom": 2.208, "share_of_its_oxygens_on_Si": 0.23, "share_of_its_oxygens_on_Hf": 0.71}, "W": {"effective_coordination_number": 4.51, "oxygen_bond_angstrom": 1.831, "share_of_its_oxygens_on_Si": 0.2, "share_of_its_oxygens_on_Hf": 0.3}}, "Si_O_Si_bridges": 44, "oxygens_on_one_Si": 8, "O_O_bonds": 0}, "HSE06_on_that_structure": {"vacuum_step_hafnia_less_silica_eV": -1.724, "slab_gap_eV": 4.738}, "structure_from_the_learned_potentials": {"cell_angstrom": [10.5, 10.5, 29.0], "elements": "O O O O Si O O Si O O O Si O O Si O O Si O O O O O O O O O O Si O Si O Si O O Si O Si O O O O Si O Si O O Si O O Si Si Si O O Si O O O O O Si Si O Si Si O Si Si Si O O O O O O O O O O O Hf Hf O Hf Hf O O O O O O O O O O O O O Hf O Hf O Hf O O O Hf O O O O Hf O O O O O Hf O Hf O Hf Hf Hf Hf Hf Hf Hf Hf O O O Hf Hf O O Hf O O O Hf O Hf O Lu O Lu Lu O O Lu O O Lu O O O W O O W Lu O O O O", "tags": "10111101010011110011001101001001100010001001010101010111000000010100100111211111222121211122212122222212121112221111221211211111212212222222111211111111111111111111111", "positions_angstrom": [[1.042, 1.938, 9.774], [8.316, 8.392, 5.342], [4.9, 3.665, 11.575], [9.987, 7.87, 11.805], [1.836, 3.97, 12.62], [7.838, 3.065, 13.798], [6.318, 6.711, 5.164], [4.154, 2.214, 11.697], [1.421, 1.264, 5.418], [8.425, 0.096, 13.128], [6.534, 1.057, 5.842], [5.37, 5.598, 5.855], [3.976, 9.482, 10.037], [4.191, 5.274, 9.638], [8.82, 7.446, 10.779], [0.605, 3.871, 11.568], [9.181, 1.003, 5.484], [1.27, 0.757, 8.714], [1.62, 10.325, 15.386], [9.627, 1.714, 11.519], [0.269, 9.429, 5.618], [5.67, 9.144, 5.65], [7.576, 6.962, 11.657], [3.029, 7.466, 8.811], [2.613, 5.385, 7.458], [5.084, 6.317, 11.881], [7.86, 4.992, 8.02], [8.038, 2.604, 7.2], [4.232, 5.117, 11.259], [3.978, 0.631, 5.618], [2.709, 4.539, 6.074], [9.315, 6.203, 9.898], [2.608, 8.691, 9.792], [3.137, 3.019, 6.372], [5.168, 0.045, 7.916], [8.206, 8.943, 8.242], [1.432, 9.749, 9.329], [0.126, 0.5, 6.001], [1.202, 4.577, 5.482], [2.591, 0.856, 7.788], [4.879, 1.306, 12.853], [9.595, 8.329, 7.664], [6.825, 8.054, 5.925], [4.458, 0.067, 16.366], [2.78, 1.459, 6.287], [4.169, 1.529, 10.212], [8.992, 4.563, 5.68], [6.344, 6.9, 12.695], [10.44, 6.802, 5.69], [10.178, 1.423, 14.18], [10.389, 5.257, 6.163], [0.867, 8.571, 12.264], [3.793, 6.082, 8.299], [0.56, 10.171, 12.327], [9.39, 3.562, 9.668], [9.884, 0.693, 12.73], [3.939, 5.173, 5.186], [8.042, 10.459, 7.677], [7.034, 8.044, 7.554], [0.086, 0.824, 7.613], [4.993, 6.322, 7.256], [9.786, 8.22, 6.048], [7.77, 4.099, 6.67], [8.343, 8.698, 9.841], [9.235, 4.966, 8.889], [4.958, 0.186, 9.569], [6.305, 4.276, 6.012], [5.329, 0.082, 6.293], [10.426, 2.779, 10.615], [7.97, 1.132, 6.565], [10.423, 5.112, 7.797], [2.042, 8.172, 11.23], [9.95, 5.41, 18.021], [1.978, 3.563, 19.492], [5.766, 7.003, 23.782], [6.763, 5.731, 13.799], [5.072, 3.517, 20.23], [6.695, 10.12, 18.6], [4.663, 10.497, 20.129], [0.275, 7.476, 16.123], [8.529, 1.752, 22.02], [1.809, 8.749, 23.408], [4.395, 0.0, 22.309], [4.537, 1.904, 18.216], [9.642, 3.502, 22.309], [5.844, 5.331, 19.662], [5.807, 5.246, 21.826], [1.876, 6.866, 19.47], [4.619, 8.707, 18.058], [4.573, 6.975, 20.146], [8.208, 6.998, 23.835], [2.956, 10.5, 23.833], [3.28, 5.25, 22.021], [7.082, 7.187, 19.667], [0.515, 7.002, 23.78], [2.028, 1.625, 17.78], [5.766, 3.499, 23.784], [0.558, 8.748, 21.824], [2.957, 3.499, 23.836], [1.808, 5.249, 23.408], [8.208, 10.499, 23.833], [7.061, 8.748, 23.41], [10.363, 3.362, 16.482], [1.809, 1.747, 23.409], [9.813, 6.85, 20.166], [0.557, 5.25, 21.822], [9.847, 0.104, 20.214], [3.337, 0.047, 18.195], [6.053, 8.337, 13.307], [3.279, 1.751, 22.02], [8.531, 8.749, 22.02], [8.528, 5.251, 22.018], [8.696, 0.145, 18.552], [7.646, 2.01, 19.034], [4.539, 5.108, 18.155], [1.303, 8.152, 13.769], [8.207, 3.501, 23.836], [5.807, 1.742, 21.827], [8.464, 6.914, 18.228], [0.556, 1.741, 21.824], [3.193, 3.534, 17.782], [9.394, 8.73, 18.366], [7.059, 1.748, 23.411], [5.703, 8.641, 19.742], [6.29, 9.559, 16.598], [0.672, 5.29, 19.672], [0.855, 1.757, 19.615], [8.908, 3.467, 17.981], [4.394, 3.501, 22.313], [5.818, 1.729, 19.696], [2.957, 6.999, 23.834], [5.807, 8.747, 21.826], [1.967, 0.042, 19.763], [9.645, 0.0, 22.307], [7.06, 5.249, 23.411], [3.279, 8.75, 22.019], [0.516, 3.502, 23.778], [4.394, 7.002, 22.31], [5.767, 0.001, 23.782], [0.516, 10.5, 23.78], [9.912, 3.486, 19.993], [8.259, 1.282, 15.032], [5.614, 3.783, 15.399], [9.645, 7.0, 22.307], [3.117, 2.841, 15.855], [0.7, 8.694, 19.619], [7.772, 2.759, 16.331], [4.732, 1.761, 15.038], [0.435, 5.251, 15.851], [2.792, 5.146, 12.012], [1.288, 4.184, 14.117], [6.408, 10.241, 12.516], [2.082, 5.163, 17.214], [8.473, 5.248, 15.867], [3.292, 6.905, 17.907], [1.985, 8.977, 17.6], [2.7, 2.557, 12.42], [6.459, 0.388, 14.828], [1.643, 8.532, 15.631], [10.0, 1.569, 18.081], [7.474, 4.893, 18.585], [7.24, 4.326, 14.907], [1.2, 1.962, 15.694], [7.112, 7.792, 16.933], [3.137, 7.578, 15.737], [6.281, 0.033, 10.448], [8.25, 10.444, 16.526]]}, "structure_after_r2SCAN": {"cell_angstrom": [10.5, 10.5, 29.0], "elements": "O O O O Si O O Si O O O Si O O Si O O Si O O O O O O O O O O Si O Si O Si O O Si O Si O O O O Si O Si O O Si O O Si Si Si O O Si O O O O O Si Si O Si Si O Si Si Si O O O O O O O O O O O Hf Hf O Hf Hf O O O O O O O O O O O O O Hf O Hf O Hf O O O Hf O O O O Hf O O O O O Hf O Hf O Hf Hf Hf Hf Hf Hf Hf Hf O O O Hf Hf O O Hf O O O Hf O Hf O Lu O Lu Lu O O Lu O O Lu O O O W O O W Lu O O O O", "tags": "10111101010011110011001101001001100010001001010101010111000000010100100111211111222121211122212122222212121112221111221211211111212212222222111211111111111111111111111", "positions_angstrom": [[1.152, 2.008, 9.687], [8.316, 8.392, 5.342], [5.066, 3.68, 11.529], [9.998, 7.658, 11.778], [1.99, 3.803, 12.454], [8.103, 2.8, 13.479], [6.318, 6.711, 5.164], [4.378, 2.187, 11.591], [1.421, 1.264, 5.418], [8.568, -0.174, 12.772], [6.534, 1.057, 5.842], [5.37, 5.598, 5.855], [3.905, 9.556, 10.061], [4.262, 5.394, 9.68], [8.748, 7.482, 10.79], [0.675, 3.814, 11.504], [9.181, 1.003, 5.484], [1.27, 0.757, 8.714], [1.696, 9.85, 15.164], [9.761, 1.554, 11.307], [0.269, 9.429, 5.618], [5.67, 9.144, 5.65], [7.411, 7.518, 11.742], [3.114, 7.551, 8.622], [2.613, 5.385, 7.458], [5.148, 6.319, 12.037], [7.86, 4.992, 8.02], [8.038, 2.604, 7.2], [4.351, 5.124, 11.283], [3.978, 0.631, 5.618], [2.709, 4.539, 6.074], [9.038, 6.132, 9.98], [2.618, 8.686, 9.655], [3.137, 3.019, 6.372], [5.168, 0.045, 7.916], [8.206, 8.943, 8.242], [1.409, 9.737, 9.285], [0.126, 0.5, 6.001], [1.202, 4.577, 5.482], [2.591, 0.856, 7.788], [5.085, 1.204, 12.685], [9.595, 8.329, 7.664], [6.825, 8.054, 5.925], [4.6, -0.495, 15.849], [2.78, 1.459, 6.287], [4.406, 1.588, 10.08], [8.992, 4.563, 5.68], [6.436, 6.804, 12.875], [10.44, 6.802, 5.69], [10.376, 1.085, 13.896], [10.389, 5.257, 6.163], [0.944, 8.317, 12.046], [3.793, 6.082, 8.299], [0.707, 9.925, 12.039], [9.422, 3.554, 9.641], [10.034, 0.445, 12.432], [3.939, 5.173, 5.186], [8.042, 10.459, 7.677], [7.034, 8.044, 7.554], [0.086, 0.824, 7.613], [4.993, 6.322, 7.256], [9.786, 8.22, 6.048], [7.77, 4.099, 6.67], [8.445, 8.75, 9.829], [9.235, 4.966, 8.889], [4.996, 0.149, 9.535], [6.305, 4.276, 6.012], [5.329, 0.082, 6.293], [10.487, 2.755, 10.529], [7.97, 1.132, 6.565], [10.423, 5.112, 7.797], [2.041, 7.902, 10.953], [10.21, 4.884, 17.633], [2.29, 2.975, 19.187], [6.058, 6.462, 23.234], [7.137, 5.498, 13.535], [5.26, 2.951, 19.618], [6.97, 9.676, 18.164], [4.906, 9.975, 19.561], [0.397, 7.054, 15.801], [8.821, 1.21, 21.472], [2.101, 8.207, 22.86], [4.687, -0.541, 21.761], [4.998, 1.416, 17.511], [9.935, 2.96, 21.761], [6.126, 4.808, 19.16], [6.099, 4.705, 21.278], [2.203, 6.394, 19.13], [4.948, 8.172, 17.5], [4.871, 6.471, 19.593], [8.5, 6.456, 23.286], [3.249, 9.958, 23.285], [3.572, 4.709, 21.473], [7.381, 6.629, 19.188], [0.808, 6.46, 23.232], [2.408, 1.115, 17.443], [6.058, 2.958, 23.236], [0.851, 8.206, 21.275], [3.249, 2.958, 23.288], [2.1, 4.708, 22.86], [8.5, 9.958, 23.284], [7.353, 8.207, 22.862], [10.509, 2.917, 16.068], [2.101, 1.206, 22.86], [10.122, 6.326, 19.655], [0.849, 4.709, 21.274], [10.114, -0.418, 19.667], [3.634, -0.525, 17.745], [6.139, 8.077, 13.878], [3.572, 1.209, 21.472], [8.823, 8.207, 21.471], [8.82, 4.709, 21.47], [8.965, -0.418, 17.973], [7.996, 1.472, 18.588], [4.851, 4.637, 17.634], [1.489, 7.809, 13.467], [8.5, 2.96, 23.288], [6.099, 1.2, 21.278], [8.735, 6.376, 17.712], [0.848, 1.199, 21.276], [3.542, 3.032, 17.55], [9.64, 8.19, 17.882], [7.352, 1.206, 22.862], [6.068, 8.115, 19.174], [6.433, 8.928, 15.876], [1.057, 4.774, 19.152], [1.132, 1.164, 19.14], [9.184, 2.959, 17.629], [4.686, 2.959, 21.764], [6.143, 1.148, 19.111], [3.249, 6.458, 23.286], [6.1, 8.206, 21.278], [2.254, -0.518, 19.324], [9.937, -0.541, 21.759], [7.352, 4.708, 22.862], [3.572, 8.208, 21.471], [0.809, 2.96, 23.23], [4.687, 6.46, 21.761], [6.059, -0.541, 23.234], [0.808, 9.958, 23.232], [10.21, 2.921, 19.489], [8.477, 0.943, 14.727], [5.835, 3.598, 15.06], [9.937, 6.459, 21.759], [3.286, 2.51, 15.587], [0.954, 8.161, 19.12], [7.903, 2.405, 15.981], [5.002, 1.487, 14.958], [0.688, 4.835, 15.62], [2.886, 5.062, 11.957], [1.512, 3.864, 13.959], [6.513, 9.918, 12.377], [2.246, 4.636, 17.141], [8.726, 4.958, 15.614], [3.586, 6.405, 17.534], [2.281, 8.429, 17.243], [2.856, 2.438, 12.152], [6.657, 0.163, 14.469], [1.802, 8.05, 15.319], [10.344, 0.962, 17.479], [7.746, 4.343, 18.145], [7.51, 4.005, 14.638], [1.409, 1.496, 15.467], [7.339, 7.292, 16.53], [3.222, 6.959, 15.361], [6.318, -0.164, 10.358], [8.437, 9.9, 15.984]]}, "run_times": ["melt and quench of 2 cells with the learned potential PET-MAD, 64 runs (167 atoms): 3,317 to 6,830 s each on 4 vCPUs (AMD EPYC).", "r²SCAN relaxation, 128 runs (167 atoms): 148 to 882 s each on 16 vCPUs (AMD EPYC, Intel Xeon).", "HSE06 single point, 4 runs (167 atoms): 535 to 853 s each on 16 vCPUs (AMD EPYC, Intel Xeon)."]}